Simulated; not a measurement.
{"material": "amorphous SiO₂/largely crystalline HfO₂ with an oxide layer of 50% Al and 50% Ba", "family": "dipole layers between amorphous silica and largely crystalline hafnia", "design": {"dopant": "Ba", "codopant": "Al", "share": 50}, "added_cations_1e14_per_cm2": {"Al": 3.63, "Ba": 3.63}, "method": "Learned potentials made this structure. NEP89 quenched the two films, and PET-MAD relaxed them, and then, with every mass set to 25 u, melted the middle of the stack at 5000 K, held it at 3200 K for 4.5 ps, cooled it to 1400 K in 9 ps and then to 100 K, and relaxed it. r²SCAN at 500 eV (PAW, Γ point, dipole correction) then relaxed it for up to 12 steps, towards 0.12 eV/Å. Atoms tagged 0 stayed where the potentials put them, and those tagged 2 moved as one body. The undoped stacks' and crystalline oxides' values were calculated beforehand in the DFT code, with the same PAW files. A threshold shift is the vacuum step of a blank, which is the same stack with a layer of HfO₂, less this stack's.", "check_against_measurements": "This method missed its check: for six elements, differences between mean shifts were 0.32 V off, where 0.25 was allowed and predicting no change gives 0.44. That supports a large change's direction, and not its size. The other quantities are unchecked. Measured with Al alone, in other stacks: +40 mV for each 10¹⁴/cm² (Suarez-Segovia et al., IEEE Electron Device Letters), and +0.12 V for 0.56 nm of its oxide (Zheng et al., IEEE Transactions on Electron Devices, 2022). No measured shift was compared for Ba.", "limits": "There is no silicon channel, gate metal or fixed charge, and the layer was put at the interface by hand. The potentials have no explicit long-range electrostatics. PET-MAD's energies favour large dipoles more than r²SCAN's do, so it probably exaggerates differences between layers. The slab's free faces can set its gap. The melt's height is fixed by an assumed volume for each oxide, which the added thickness mostly repeats.", "note": "This is one small glass. Its step scatters from glass to glass by 0.6 to 1.2 V, depending on the layer, so only the mean of many is a prediction. A state's shares are as the DFT code divides it among the atoms, and another division would give other shares.", "zero_of_the_shifts": "The blank only adds HfO₂ to HfO₂, which should shift nothing, yet its vacuum step lies 0.26 ± 0.05 V from that of the stack with no layer, for an unknown cause. So the zero of these shifts is unsure by about that much, and those from the blank were mostly more negative than the measured ones.", "threshold_shift_of_all_cells_V": {"mean": -0.695, "standard_error": 0.081, "cells": 128, "mean_from_the_stack_with_no_layer": -0.43}, "r2SCAN": {"vacuum_step_hafnia_less_silica_eV": -1.807, "slab_gap_eV": 3.67, "highest_filled_state_shares": {"Si": 0.02, "O": 0.95, "Hf": 0.02, "Al": 0.01, "Ba": 0.01}, "lowest_empty_state_shares": {"Si": 0.0, "O": 0.4, "Hf": 0.6, "Al": 0.0, "Ba": 0.0}, "threshold_shift_V": 0.411, "largest_force_left_eV_per_angstrom": 0.034, "dopants": {"Al": {"effective_coordination_number": 3.97, "oxygen_bond_angstrom": 1.759, "share_of_its_oxygens_on_Si": 0.33, "share_of_its_oxygens_on_Hf": 0.73}, "Ba": {"effective_coordination_number": 6.59, "oxygen_bond_angstrom": 2.795, "share_of_its_oxygens_on_Si": 0.6, "share_of_its_oxygens_on_Hf": 0.48}}, "Si_O_Si_bridges": 42, "oxygens_on_one_Si": 13, "O_O_bonds": 0}, "structure_from_the_learned_potentials": {"cell_angstrom": [10.5, 10.5, 29.0], "elements": "Si O O Si O O O O O O O O O O Si O O O O Si O Si O Si O O O Si O O Si O Si Si O O O O O Si O O Si Si Si Si Si O O O O O O Si Si O O O Si Si Si Si O O O O O O Si Si O O O O Hf O O Hf Hf O O Hf O O O O O Hf Hf O O Hf Hf O O Hf O O O O O Hf O O O Hf Hf Hf O O Hf O O O Hf O O O O O O O O Hf O Hf Hf Hf Hf O O O O O O O O Hf Hf Hf Hf O O O Al Ba O Al Al O Ba O O O O O Ba O O O Ba Al", "tags": "100111110011010010000000101011011001100100010100000110010011110011111001221221222221111112221121211121212221121212221122112211212111221212221111111111111111111111", "positions_angstrom": [[5.674, 4.791, 9.752], [6.033, 1.217, 6.316], [3.886, 8.082, 8.632], [3.001, 3.438, 10.975], [1.391, 1.045, 11.992], [0.971, 6.681, 12.03], [10.182, 0.494, 9.809], [6.593, 3.531, 9.431], [4.447, 2.524, 8.042], [1.002, 2.716, 5.279], [1.972, 4.642, 11.107], [7.123, 1.338, 10.428], [8.086, 0.843, 8.002], [1.655, 7.974, 9.862], [3.244, 1.565, 8.572], [6.092, 9.52, 7.848], [6.048, 3.748, 15.411], [9.304, 9.105, 8.051], [6.905, 5.936, 6.044], [1.547, 9.244, 5.883], [5.449, 5.414, 8.295], [9.769, 4.477, 8.512], [0.288, 3.91, 7.411], [2.596, 6.413, 6.006], [6.81, 10.167, 12.507], [10.462, 9.365, 5.604], [8.031, 9.545, 10.204], [6.982, 0.121, 7.018], [3.242, 2.764, 12.488], [4.371, 4.251, 10.59], [2.14, 1.703, 5.894], [6.44, 5.787, 10.744], [7.072, 4.817, 14.769], [4.805, 9.402, 8.819], [7.857, 9.764, 5.95], [9.058, 3.17, 9.28], [2.727, 8.578, 12.318], [8.753, 5.523, 7.821], [1.642, 5.239, 5.408], [2.263, 1.654, 13.232], [5.622, 3.816, 6.143], [9.032, 7.354, 5.987], [8.516, 5.862, 6.257], [6.778, 10.339, 10.944], [4.952, 2.414, 6.492], [0.038, 0.364, 11.415], [9.152, 8.893, 6.415], [4.192, 6.049, 5.986], [2.104, 0.169, 5.342], [2.278, 7.878, 5.301], [9.487, 4.816, 5.396], [2.788, 2.17, 9.985], [0.228, 9.234, 11.64], [5.515, 5.344, 6.659], [2.284, 7.912, 8.383], [5.388, 9.71, 10.31], [2.138, 6.531, 7.561], [2.01, 1.713, 7.53], [8.912, 10.31, 9.039], [1.405, 8.12, 11.452], [0.221, 5.25, 11.418], [7.771, 2.795, 10.211], [3.814, 0.082, 8.41], [1.738, 9.137, 7.486], [10.475, 5.225, 9.766], [9.367, 1.018, 12.271], [4.852, 8.782, 14.025], [3.155, 0.362, 13.784], [3.359, 9.203, 13.738], [0.465, 4.179, 5.821], [3.65, 2.209, 5.544], [6.528, 5.399, 13.332], [7.267, 10.15, 23.655], [2.019, 3.139, 23.672], [7.11, 1.627, 19.393], [2.019, 10.144, 23.66], [4.462, 6.636, 23.721], [2.35, 8.484, 19.611], [5.892, 3.14, 22.18], [9.706, 3.143, 23.718], [7.266, 3.147, 23.648], [0.646, 10.145, 22.188], [9.708, 6.646, 23.712], [6.331, 8.019, 17.761], [10.5, 4.144, 17.172], [3.301, 10.181, 19.356], [6.27, 1.865, 17.645], [2.771, 5.063, 19.77], [0.858, 8.533, 15.946], [2.019, 6.646, 23.67], [4.463, 3.134, 23.716], [0.648, 3.146, 22.197], [2.05, 3.619, 16.163], [9.037, 0.967, 18.812], [10.032, 4.894, 21.903], [8.021, 7.532, 16.822], [2.055, 8.392, 21.708], [1.551, 7.911, 17.822], [6.308, 10.248, 19.985], [10.364, 9.38, 14.471], [7.303, 8.394, 21.703], [9.413, 2.713, 13.413], [10.03, 8.396, 21.897], [0.914, 6.431, 19.961], [2.058, 4.897, 21.715], [8.561, 8.395, 23.285], [3.311, 1.387, 23.293], [10.174, 2.695, 18.511], [6.289, 6.655, 20.134], [7.305, 4.902, 21.699], [7.01, 8.45, 19.572], [4.462, 10.137, 23.719], [0.712, 9.957, 19.934], [9.708, 10.145, 23.711], [8.558, 1.394, 23.282], [7.302, 1.395, 21.697], [10.41, 10.048, 16.946], [1.391, 1.778, 17.9], [10.031, 1.398, 21.898], [4.775, 1.388, 21.897], [3.594, 6.874, 19.549], [8.491, 4.15, 14.419], [4.78, 4.891, 21.906], [3.311, 8.386, 23.294], [3.475, 3.19, 19.666], [7.078, 4.9, 19.419], [8.558, 4.894, 23.285], [0.192, 6.039, 18.046], [5.893, 10.14, 22.186], [5.728, 4.754, 17.98], [8.791, 8.671, 18.702], [0.8, 3.092, 20.076], [2.055, 1.399, 21.709], [4.779, 8.388, 21.903], [8.409, 3.366, 19.21], [7.268, 6.646, 23.664], [8.88, 1.443, 14.978], [0.649, 6.645, 22.194], [5.898, 6.641, 22.191], [3.314, 4.888, 23.299], [2.464, 1.533, 19.564], [10.072, 7.038, 16.344], [2.124, 5.095, 17.898], [6.099, 3.184, 20.145], [7.583, 5.153, 11.92], [3.767, 5.835, 12.969], [3.753, 2.887, 16.668], [9.964, 9.986, 18.677], [9.337, 10.385, 15.502], [2.698, 5.118, 15.179], [6.077, 0.551, 14.765], [7.188, 6.182, 15.677], [9.13, 5.926, 11.823], [2.545, 8.452, 14.961], [0.07, 3.946, 12.427], [8.631, 6.031, 18.418], [4.247, 6.705, 16.801], [7.947, 3.388, 11.756], [8.002, 9.215, 15.707], [1.418, 2.354, 14.45], [8.501, 8.225, 12.928], [5.423, 3.288, 17.016]]}, "structure_after_r2SCAN": {"cell_angstrom": [10.5, 10.5, 29.0], "elements": "Si O O Si O O O O O O O O O O Si O O O O Si O Si O Si O O O Si O O Si O Si Si O O O O O Si O O Si Si Si Si Si O O O O O O Si Si O O O Si Si Si Si O O O O O O Si Si O O O O Hf O O Hf Hf O O Hf O O O O O Hf Hf O O Hf Hf O O Hf O O O O O Hf O O O Hf Hf Hf O O Hf O O O Hf O O O O O O O O Hf O Hf Hf Hf Hf O O O O O O O O Hf Hf Hf Hf O O O Al Ba O Al Al O Ba O O O O O Ba O O O Ba Al", "tags": "100111110011010010000000101011011001100100010100000110010011110011111001221221222221111112221121211121212221121212221122112211212111221212221111111111111111111111", "positions_angstrom": [[5.683, 4.767, 9.724], [6.033, 1.217, 6.316], [3.886, 8.082, 8.632], [3.002, 3.444, 10.957], [1.386, 0.977, 11.899], [0.958, 6.687, 12.012], [10.164, 0.507, 9.772], [6.576, 3.498, 9.377], [4.447, 2.524, 8.042], [1.002, 2.716, 5.279], [1.981, 4.657, 11.07], [7.084, 1.336, 10.391], [8.086, 0.843, 8.002], [1.611, 7.951, 9.831], [3.244, 1.565, 8.572], [6.092, 9.52, 7.848], [5.931, 3.718, 15.19], [9.304, 9.105, 8.051], [6.905, 5.936, 6.044], [1.547, 9.244, 5.883], [5.449, 5.414, 8.295], [9.769, 4.477, 8.512], [0.288, 3.91, 7.411], [2.596, 6.413, 6.006], [6.77, 10.198, 12.49], [10.462, 9.365, 5.604], [8.008, 9.555, 10.198], [6.982, 0.121, 7.018], [3.204, 2.743, 12.456], [4.391, 4.247, 10.596], [2.14, 1.703, 5.894], [6.489, 5.788, 10.648], [6.951, 4.818, 14.606], [4.805, 9.402, 8.819], [7.857, 9.764, 5.95], [9.053, 3.167, 9.254], [2.666, 8.632, 12.217], [8.753, 5.523, 7.821], [1.642, 5.239, 5.408], [2.204, 1.629, 13.142], [5.622, 3.816, 6.143], [9.032, 7.354, 5.987], [8.516, 5.862, 6.257], [6.748, 10.35, 10.925], [4.952, 2.414, 6.492], [-0.002, 0.347, 11.37], [9.152, 8.893, 6.415], [4.192, 6.049, 5.986], [2.104, 0.169, 5.342], [2.278, 7.878, 5.301], [9.487, 4.816, 5.396], [2.788, 2.174, 9.977], [0.136, 9.209, 11.565], [5.515, 5.344, 6.659], [2.284, 7.912, 8.383], [5.367, 9.692, 10.316], [2.138, 6.531, 7.561], [2.01, 1.713, 7.53], [8.898, 10.306, 9.027], [1.336, 8.126, 11.402], [0.221, 5.259, 11.39], [7.759, 2.777, 10.158], [3.814, 0.082, 8.41], [1.738, 9.137, 7.486], [10.485, 5.231, 9.746], [9.346, 1.038, 12.221], [4.752, 8.708, 13.94], [3.125, 0.37, 13.726], [3.286, 9.213, 13.645], [0.465, 4.179, 5.821], [3.65, 2.209, 5.544], [6.442, 5.397, 13.168], [6.993, 10.208, 23.336], [1.746, 3.197, 23.354], [6.884, 1.675, 19.107], [1.746, 10.201, 23.342], [4.189, 6.694, 23.403], [2.115, 8.56, 19.321], [5.618, 3.197, 21.862], [9.433, 3.201, 23.4], [6.993, 3.204, 23.33], [0.373, 10.202, 21.87], [9.435, 6.704, 23.394], [6.103, 8.127, 17.44], [10.285, 4.206, 16.861], [3.048, 10.258, 19.062], [6.037, 1.864, 17.362], [2.528, 5.14, 19.474], [0.668, 8.574, 15.706], [1.745, 6.704, 23.352], [4.189, 3.192, 23.398], [0.375, 3.203, 21.879], [1.877, 3.674, 15.917], [8.785, 0.994, 18.514], [9.758, 4.952, 21.584], [7.817, 7.592, 16.564], [1.782, 8.449, 21.39], [1.294, 7.946, 17.576], [6.044, 10.31, 19.686], [10.225, 9.475, 14.247], [7.03, 8.451, 21.385], [9.374, 2.743, 13.34], [9.756, 8.453, 21.578], [0.668, 6.454, 19.663], [1.785, 4.954, 21.397], [8.288, 8.452, 22.967], [3.037, 1.444, 22.975], [9.918, 2.722, 18.144], [6.043, 6.71, 19.811], [7.031, 4.959, 21.381], [6.737, 8.517, 19.265], [4.188, 10.194, 23.4], [0.46, 10.016, 19.65], [9.434, 10.202, 23.393], [8.284, 1.452, 22.964], [7.028, 1.452, 21.378], [10.232, 10.074, 16.726], [1.171, 1.854, 17.574], [9.757, 1.455, 21.58], [4.502, 1.445, 21.579], [3.352, 6.952, 19.277], [8.405, 4.211, 14.291], [4.507, 4.948, 21.587], [3.037, 8.444, 22.976], [3.214, 3.258, 19.396], [6.855, 4.952, 19.117], [8.285, 4.952, 22.967], [-0.04, 6.082, 17.74], [5.619, 10.198, 21.868], [5.498, 4.793, 17.696], [8.545, 8.702, 18.453], [0.507, 3.108, 19.745], [1.781, 1.457, 21.39], [4.505, 8.446, 21.585], [8.169, 3.411, 18.876], [6.995, 6.703, 23.346], [8.767, 1.549, 14.93], [0.376, 6.702, 21.875], [5.624, 6.698, 21.873], [3.04, 4.945, 22.98], [2.199, 1.615, 19.255], [9.85, 7.09, 16.041], [1.912, 5.154, 17.601], [5.862, 3.237, 19.831], [7.59, 5.14, 11.844], [3.771, 5.945, 12.776], [3.562, 2.903, 16.412], [9.708, 10.019, 18.413], [9.187, 10.443, 15.287], [2.572, 5.14, 14.921], [5.922, 0.591, 14.719], [6.975, 6.197, 15.494], [9.128, 5.92, 11.771], [2.414, 8.501, 14.839], [0.073, 3.966, 12.397], [8.406, 6.084, 18.12], [4.06, 6.778, 16.504], [7.935, 3.378, 11.695], [7.849, 9.275, 15.455], [1.267, 2.313, 14.299], [8.384, 8.206, 12.801], [5.215, 3.314, 16.76]]}, "run_times": ["melt and quench of 2 cells with the learned potential PET-MAD, 64 runs (162 atoms): 2,515 to 5,271 s each on 4 vCPUs (AMD EPYC, Intel Xeon).", "r²SCAN relaxation, 128 runs (162 atoms): 84 to 915 s each on 16 vCPUs (AMD EPYC, Intel Xeon).", "HSE06 single point, 4 runs (162 atoms): 379 to 1,149 s each on 16 vCPUs (AMD EPYC, Intel Xeon)."]}